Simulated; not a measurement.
{"formula": "SnV6O12", "space_group": "R-3", "property": "band gap", "method": {"name": "HSE06, without phonons or spin–orbit coupling", "program": "The DFT code, with its own PAW data", "known_error": "In our tests on seven magnetic oxides of Ti or V, HSE06's gap was 0.9 to 2.2 eV wider than the measured one."}, "notes": ["HSE06 can hold up moments and open a false gap in a compound that is really a metal, as many with one d electron or a mixed valence are.", "HSE06 with spin–orbit coupling isn't set up here for magnets.", "Spin–orbit coupling, which is left out, may change this gap.", "The remaining notes are on the crystal's structure and ground state.", "r²SCAN+U can choose the wrong magnetic order, or give one to a crystal that really has none."], "caution": "The crystal's structure or ground state is in some doubt; see the notes after the results.", "values": {"band_gap_eV": 0.6, "gap_type": null, "least_direct_gap_eV": null, "band_gap_with_spin_orbit_eV": null, "sizes_of_the_largest_moments_within_atomic_spheres_μB": {"V": 1.6}}, "structure": {"cell": {"a": 8.962, "c": 8.237}, "sites": [["Sn", "3a", 0, 0, 0], ["V", "18f", 0.0355, 0.7863, 0.6434], ["O", "18f", 0.0208, 0.8136, 0.8786], ["O", "18f", 0.0293, 0.8186, 0.3866]], "relaxed_in": "r²SCAN+U (U = 1 eV on V)", "starting_structure": "a calculated one from the Alexandria database"}, "ground_state": {"method": "r²SCAN+U", "program": "dft", "energy_above_hull_meV_per_atom": 61, "band_gap_eV": 0.0, "band_gap_with_spin_orbit_eV": 0.0, "magnetic_order": "ferromagnetic", "kind_of_order_is_decided_in_this_method": false}, "notes_on_the_results": {"notes": ["By itself the majority spin has a gap of 0.60 eV, and the minority spin one of 4.23.", "The band edges were sought over the whole zone, but the least direct gap wasn't.", "HSE06's state is the lowest that the DFT code found in a search among other orbitals, spin states and valences, in the ground state's cell and magnetic order.", "It lies 2.4 meV per atom below the state that HSE06 reaches without a search, which has no gap.", "Atoms of V whose moments are alike in size in r²SCAN+U, at about 1.36 μB, have from 1.12 to 1.60 μB in it.", "Its electrons have less symmetry than the structure, which wasn't relaxed in that state.", "A distortion would probably widen the gap.", "The search can miss a lower state, and doesn't try orders of the charges or orbitals that need a larger cell.", "The gap is from a k-mesh of 100 points, and changes by under 1% on one of 294.", "The structure was relaxed as a metal's, since r²SCAN+U leaves it no gap.", "The remaining notes are on the crystal's structure and ground state.", "The search of magnetic orders also led to another form, with space group R-3 and 10.14 Å³ per atom, which is 5 meV per atom lower.", "The magnetic order is undecided, since the lowest states are too close to rank with confidence.", "The crystal comes out as a metal with its U, which suits insulators: a U favours moments, and an order of charges or orbitals that would open a gap can be missed."]}, "run_times": {"this_property": ["HSE06 single point (19 atoms, 100 k-points, spin-polarised): 60 s on 16 vCPUs (Intel Xeon).", "HSE06 search for a lower state of the electrons (19 atoms, 100 k-points, spin-polarised): 19 min on 16 vCPUs (Intel Xeon).", "HSE06 single point with a search for the band edges (19 atoms, 100 k-points, spin-polarised): 3.0 min on 16 vCPUs (Intel Xeon).", "HSE06 single point with a search for the band edges, on a denser k-mesh (19 atoms, 294 k-points, spin-polarised): 7.8 min on 16 vCPUs (Intel Xeon).", "Together these used 8.2 vCPU-hours."]}}